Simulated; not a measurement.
{"formula": "Y3In3HfTe8", "space_group": "R-3m", "property": "relaxed structure and formation energy", "method": {"name": "r²SCAN+rVV10", "program": "our DFT code", "known_error": "On compounds with a large volume per atom in our tests, it missed measured formation enthalpies by 0.06 eV per atom and volumes by 1.7% on average. Its competing phases and elements may have used any of our builds. Put on one zero, their energies agreed within 0.13 meV per atom in nine of ten, but about one magnetic run in fifty ended in another state."}, "notes": ["A learned potential took the relaxation's first steps, and DFT finished it. No distortion of lower symmetry was looked for, except any that an order of spins or orbitals brings, so the crystal may be unstable against one.", "The values with spin–orbit coupling rest on a further run, with no atom moved. All the others leave it out. In our tests on six compounds, our DFT code and VASP differed by 0.01 eV per atom on average in the coupling's effect on the formation energy.", "The hull is built from a list of measured and predicted phases of these elements, in the same method. Most of those were relaxed by a learned potential and then loosely by DFT, which in a few left the potential's cell as it was.", "In our tests the cohesive energies of 22 transition metals missed by 0.4 eV per atom on average, and a compound carries its elements' errors in proportion.", "A label such as Te1 counts that element's sites, in the structure's order.", "Our list of phases has no other structure of this formula, so none was compared."], "caution": "Some of these results are doubtful; see the notes after them.", "structure": {"cell": {"a": 8.589, "c": 23.986}, "sites": [["Y", "9d", 0.5, 0, 0.5], ["In", "9e", 0.5, 0, 0], ["Hf", "3b", 0, 0, 0.5], ["Te", "6c", 0, 0, 0.2415], ["Te", "18h", 0.1588, 0.8412, 0.5722]], "relaxed_in": "r²SCAN+rVV10", "before_relaxation": {"source": "a calculated one from the Alexandria database", "space_group": "R-3m", "cell": {"a": 8.648, "c": 24.464}, "sites": [["Y", "9d", 0.5, 0, 0.5], ["In", "9e", 0.5, 0, 0], ["Hf", "3b", 0, 0, 0.5], ["Te", "6c", 0, 0, 0.2406], ["Te", "18h", 0.1584, 0.8416, 0.571]]}}, "values": {"formation_energy_eV_per_atom": -1.093, "energy_above_hull_meV_per_atom": 33, "cohesive_energy_eV_per_atom": 4.27, "band_gap_eV": 0.0, "states_at_fermi_level_per_eV_per_atom": 0.05, "unenhanced_sommerfeld_coefficient_mJ_per_K2_per_mol_of_atoms": 0.13, "density_g_per_cm3": 5.89, "volume_Å3_per_atom": 34.05, "magnetic_order": "none", "formation_energy_with_spin_orbit_eV_per_atom": -1.083, "band_gap_with_spin_orbit_eV": 0.0, "states_at_fermi_level_with_spin_orbit_per_eV_per_atom": 0.06, "dimensions_of_bonding": 3, "is_polar": false, "nearest_neighbours_Å": {"Hf–Te": 2.93, "Y–Te": 3.06, "In–Te": 3.32}, "neighbours": {"Y": "6 Te (2 at 3.06 and 4 at 3.07 Å) [YTe₆ octahedron, angles 86 to 94°]", "In": "6 Te at 3.32 Å [InTe₆ octahedron, angles 76 to 104°]", "Hf": "6 Te at 2.93 Å [HfTe₆ octahedron]", "Te1": "3 Y at 3.06 Å and 3 In at 3.32 Å", "Te2": "1 Hf at 2.93 Å, 2 Y at 3.07 Å and 2 In at 3.32 Å"}, "lowest_mixture_of_other_formulas": [{"formula": "Y2Te3", "space_group": "Fddd", "share_of_atoms": 0.5, "formation_energy_eV_per_atom": -1.685, "structure_is_from": "the Materials Project"}, {"formula": "In4Te3", "space_group": "Pnnm", "share_of_atoms": 0.233, "formation_energy_eV_per_atom": -0.377, "structure_is_from": "the Materials Project"}, {"formula": "HfTe2", "space_group": "P-3m1", "share_of_atoms": 0.2, "formation_energy_eV_per_atom": -0.981, "structure_is_from": "the Materials Project"}, {"formula": "In", "share_of_atoms": 0.067}], "energy_above_that_mixture_meV_per_atom": 33}, "notes_on_the_results": {"notes": ["The states at the Fermi level are averaged over about 0.1 eV. Its bands overlap so little that this average may be what gives it most of them, so they and the Sommerfeld coefficient are only rough.", "Through its 6 Te, Y shares edges with 4 Y, 4 In and 2 Hf, and corners with 6 In. Through its 6 Te, In shares edges with 4 Y, 4 In and 2 Hf, and corners with 6 Y. Through its 6 Te, Hf shares edges with 6 Y and 6 In.", "The formation energy is relative to hcp Y (ferromagnetic in r²SCAN+rVV10, unlike the real metal; the moments lower that metal by about 40 meV per Y atom), fcc In, hcp Hf and trigonal Te.", "No lower state came from starting with parallel spins.", "It has no gap, as the valence and conduction bands overlap, by at least 0.11 eV.", "With spin–orbit coupling it has no gap, as the valence and conduction bands overlap by at least 0.11 eV. Without it there is none, as they overlap by at least 0.11 eV. The two overlaps come from different k-points, so a change in them needn't all be the coupling's.", "Its bands, in r²SCAN+rVV10, touch or overlap only slightly, and that functional can close a real gap."]}, "run_times": {"relaxation_and_ground_state": ["The learned potential PET-MAD, first guess at the structure, which DFT may not use (15 atoms): 19 s on 4 vCPUs (Intel Xeon).", "Our DFT code, r²SCAN+rVV10 single point, 2 runs (15 atoms): 18 s (4×4×4 k-mesh, light settings) and 21 s (25 k-points, spin-polarised) on 4 vCPUs (AMD EPYC).", "Our DFT code, r²SCAN+rVV10 single point, 2 runs (15 atoms, 4×4×4 k-mesh, spin-polarised, light settings): 12 to 13 s each on 16 vCPUs (AMD EPYC).", "Our DFT code, r²SCAN+rVV10 relaxation, 3 runs (15 atoms): from 16 s (50 k-points, 5 steps) to 28 s (108 k-points, 5 steps) on 16 vCPUs (AMD EPYC), summing to 62 s.", "Our DFT code, r²SCAN+rVV10 single point with band energies, 4 runs (15 atoms, 108 k-points): from 9 s (bands at 8 k-points) to 44 s (bands at 191 k-points) on 16 vCPUs (AMD EPYC), summing to 94 s.", "Our DFT code, r²SCAN+rVV10 single point with density of states (15 atoms, 50 k-points, 400-point k-mesh for the density of states): 22 s on 16 vCPUs (AMD EPYC).", "Our DFT code, r²SCAN+rVV10+SOC single point with density of states (15 atoms, 50 k-points, 400-point k-mesh for the density of states): 5.7 min on 16 vCPUs (AMD EPYC).", "Our DFT code, r²SCAN+rVV10+SOC single point with band energies (15 atoms, 50 k-points, bands at 9 k-points): 31 s on 16 vCPUs (AMD EPYC).", "Together these used 2.6 vCPU-hours."]}}